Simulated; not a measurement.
{"formula": "BaBi2As2", "space_group": "R-3m", "property": "one free layer's structure and bands, and the energy to peel it off the crystal", "method": {"name": "r²SCAN+rVV10", "program": "dft", "known_error": "In our tests its exfoliation energies lay within the wide scatter of measurements for three crystals and 35% under the one measurement for a fourth, and of gapless layers only graphene has been compared, whose work function it put 0.3 eV too low."}, "notes": ["Energies are for each Å² that the layer has in the crystal.", "The layer's values leave out spin–orbit coupling.", "The layer was relaxed with about 14 Å of vacuum between its images, keeping its symmetry, and wasn't tested for distortions or unstable vibrations. Its cell is converged to about 0.3% by its stress, with any steps made between relaxations in fixed cells.", "The space group and the ground state are the bulk crystal's, as are the sizes of the errors in the later notes, though their warnings about the method hold for the layer too."], "caution": "Some of these results are doubtful; see the notes after them.", "structure": {"free_layer": {"layer_group_in_its_standard_setting": "p-3m1", "cell": {"a": 4.561, "b": 4.561, "gamma": 120.0}, "columns": ["element", "x", "y", "height_Å"], "atoms": [["Ba", 0.0, 0.0, 0.0], ["Bi", 0.3333, 0.6667, -3.118], ["Bi", 0.6667, 0.3333, 3.118], ["As", 0.6667, 0.3333, -2.037], ["As", 0.3333, 0.6667, 2.037]], "relaxed_in": "r²SCAN+rVV10"}, "bulk_crystal": {"cell": {"a": 4.654, "c": 25.267}, "sites": [["Ba", "3a", 0, 0, 0], ["Bi", "6c", 0, 0, 0.2116], ["As", "6c", 0, 0, 0.4122]], "relaxed_in": "r²SCAN+rVV10", "starting_structure": "a calculated one from the Alexandria database"}}, "values": {"exfoliation_energy_meV_per_Å2": 47.7, "exfoliation_energy_meV_per_atom": 179, "layer_band_gap_eV": 0.0, "layer_states_at_fermi_level_per_eV_per_atom": 0.77, "layer_work_function_eV": 4.03, "layer_magnetic_order": "none", "layer_thickness_between_outermost_nuclei_Å": 6.24, "layer_strain_when_freed_percent": -2.0, "layer_spacing_in_the_crystal_Å": 8.42, "shortest_contact_between_layers_Å": 3.52}, "ground_state": {"method": "r²SCAN+rVV10", "program": "dft", "energy_above_hull_meV_per_atom": 113, "magnetic_order": "none"}, "notes_on_the_results": {"notes": ["The shortest contact between the crystal's layers is Bi–Bi, which may be partly a chemical bond, unlike those in the van der Waals crystals of our tests."]}, "run_times": {"this_property": ["r²SCAN+rVV10 single point, 8 runs (5 atoms): from 7 s (144 k-points, cell with vacuum) to 56 s (1,152 k-points) on 4 vCPUs (Intel Xeon), summing to 3.1 min.", "r²SCAN+rVV10 single point (5 atoms, 1,152 k-points): 22 s on 16 vCPUs (Intel Xeon).", "r²SCAN+rVV10 relaxation in a fixed cell, 3 runs (5 atoms, 144 k-points, cell with vacuum): from 8 s (4 steps) to 11 s (5 steps) on 16 vCPUs (Intel Xeon), summing to 29 s.", "r²SCAN+rVV10 single point with band energies (5 atoms, 144 k-points, bands at 111 k-points, cell with vacuum): 7 s on 16 vCPUs (Intel Xeon).", "Together these used 28 vCPU-minutes."]}}